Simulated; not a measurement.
{"formula": "HoFe2Si2", "space_group": "I4/mmm", "property": "Bader charges", "method": {"name": "r²SCAN, with Bader's analysis of the density", "program": "our DFT code", "known_error": "In our tests on ten compounds of lanthanides with 4f in the core, our DFT code's charge on the lanthanide was 0.03 to 0.08 e higher than VASP's, and no other element's differed by more."}, "notes": ["A Bader charge is not an oxidation state: in a salt it's usually smaller, and in an alloy it also counts how the atoms share the space.", "Our own script averages the atoms' charges, and gives any maximum of the density on a bond between two like atoms of a non-metal or metalloid to those atoms.", "Electrons between the atoms, as in an electride, count as an atom's unless the density has a maximum there.", "The remaining notes are on the crystal's structure and ground state.", "Ho is calculated as trivalent, with its 4f electrons held in the core, so their moment and levels are left out. Its PAW file is pslibrary's, regenerated with an added f projector that was set by agreement with VASP.", "r²SCAN can give a metal moments that are too large, or that the real one lacks, and can choose the wrong order."], "values": {"mean_charges_e": {"Ho": 1.58, "Fe": 0.04, "Si": -0.83}, "mean_basin_volumes_Å3": {"Ho": 15.2, "Fe": 13.2, "Si": 17.7}}, "structure": {"cell": {"a": 3.842, "c": 10.43}, "sites": [["Ho", "2a", 0, 0, 0], ["Fe", "4d", 0, 0.5, 0.25], ["Si", "4e", 0, 0, 0.3863]], "relaxed_in": "r²SCAN", "starting_structure": "a calculated one from the Materials Project"}, "ground_state": {"method": "r²SCAN", "program": "our DFT code", "energy_above_hull_meV_per_atom": 0, "magnetic_order_without_4f_moments": "ferromagnetic"}, "run_times": {"this_property": ["Our DFT code, r²SCAN single point with Bader charges (5 atoms, 1,125 k-points, spin-polarised): 33 s on 4 vCPUs (AMD EPYC)."]}}